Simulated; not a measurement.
{"formula": "Ca2HgTe4O10Cl2", "space_group": "P-1", "property": "relaxed structure and formation energy", "method": {"name": "r²SCAN", "program": "our DFT code", "known_error": "On oxides and halides in our tests, it missed measured formation enthalpies by 0.07 eV per atom and volumes by 1% on average. Its competing phases and elements may have used any of our builds. Put on one zero, their energies agreed within 0.13 meV per atom in nine of ten, but about one magnetic run in fifty ended in another state."}, "notes": ["The values with spin–orbit coupling rest on a further run, with no atom moved. All the others leave it out. In our tests on six compounds, our DFT code and VASP differed by 0.01 eV per atom on average in the coupling's effect on the formation energy.", "The hull is built from a list of measured and predicted phases of these elements, in the same method. Most of those were relaxed by a learned potential and then loosely by DFT, which in a few left the potential's cell as it was.", "A label such as Te1 counts that element's sites, in the structure's order.", "Our list of phases has no other structure of this formula, so none was compared.", "The gap in r²SCAN is typically 20 to 30% too narrow, by our tests."], "caution": "Some of these results are doubtful; see the notes after them.", "structure": {"cell": {"a": 5.506, "b": 7.239, "c": 9.581, "alpha": 67.86, "beta": 78.34, "gamma": 77.72}, "sites": [["Ca", "2i", 0.1682, 0.0926, 0.6004], ["Hg", "1a", 0, 0, 0], ["Te", "2i", 0.3807, 0.5778, 0.6354], ["Te", "2i", 0.3969, 0.1958, 0.1464], ["Cl", "2i", 0.1103, 0.6184, 0.1833], ["O", "2i", 0.0987, 0.093, 0.1979], ["O", "2i", 0.1685, 0.7971, 0.5308], ["O", "2i", 0.3313, 0.3988, 0.5233], ["O", "2i", 0.3709, 0.0391, 0.8373], ["O", "2i", 0.4515, 0.1824, 0.3428]], "relaxed_in": "r²SCAN", "before_relaxation": {"source": "a calculated one from the Open Quantum Materials Database", "space_group": "P-1", "cell": {"a": 5.581, "b": 7.169, "c": 8.984, "alpha": 68.25, "beta": 77.98, "gamma": 77.43}, "sites": [["Ca", "2i", 0.1775, 0.0984, 0.5883], ["Hg", "1a", 0, 0, 0], ["Te", "2i", 0.376, 0.5745, 0.648], ["Te", "2i", 0.3979, 0.1796, 0.1223], ["Cl", "2i", 0.1233, 0.589, 0.1525], ["O", "2i", 0.0959, 0.0784, 0.2026], ["O", "2i", 0.1725, 0.7979, 0.5298], ["O", "2i", 0.3271, 0.4039, 0.5178], ["O", "2i", 0.3875, 0.0744, 0.8477], ["O", "2i", 0.4694, 0.1768, 0.3274]]}}, "values": {"formation_energy_eV_per_atom": -1.579, "energy_above_hull_meV_per_atom": 26, "cohesive_energy_eV_per_atom": 3.93, "band_gap_eV": 3.48, "gap_is_direct": false, "least_direct_gap_eV": 3.49, "density_g_per_cm3": 4.96, "volume_Å3_per_atom": 18.02, "magnetic_order": "none", "formation_energy_with_spin_orbit_eV_per_atom": -1.566, "band_gap_with_spin_orbit_eV": 3.42, "least_direct_gap_with_spin_orbit_eV": 3.44, "dimensions_of_bonding": 3, "is_polar": false, "nearest_neighbours_Å": {"Te–O": 1.84, "Ca–O": 2.28, "Hg–O": 2.3, "Hg–Cl": 2.67}, "neighbours": {"Ca": "7 O at 2.28 to 2.59 Å and 1 Cl at 3.41 Å", "Hg": "4 O (2 at 2.30 and 2 at 2.42 Å) and 2 Cl at 2.67 Å [HgO₄Cl₂ octahedron, angles 80 to 100°]", "Te1": "4 O at 1.84 to 2.22 Å", "Te2": "3 O (1 at 1.85, 1 at 1.87 and 1 at 1.93 Å) [TeO₃ trigonal pyramid]", "Cl": "1 Hg at 2.67 Å and 1 Ca at 3.41 Å", "O1 and O4": "1 Te at 1.85 to 1.87 Å, 1 Ca at 2.33 to 2.59 Å and 1 Hg at 2.30 to 2.42 Å", "O2": "1 Te at 1.84 Å and 2 Ca at 2.28 and 2.47 Å", "O3": "2 Te at 1.95 and 2.06 Å (104° apart) and 1 Ca at 2.37 Å", "O5": "2 Te at 1.93 and 2.22 Å (121° apart) and 2 Ca at 2.55 and 2.57 Å"}, "shortest_distances_of_other_pairs_Å": {"Ca–Te": 3.52, "Ca–Hg": 3.59, "Ca–Ca": 3.66}, "lowest_mixture_of_other_formulas": [{"formula": "CaTe2O5", "space_group": "P2_1/c", "share_of_atoms": 0.842, "formation_energy_eV_per_atom": -1.757, "structure_is_from": "the Materials Project"}, {"formula": "HgCl2", "space_group": "Pnma", "share_of_atoms": 0.158, "formation_energy_eV_per_atom": -0.796, "structure_is_from": "the Materials Project"}], "energy_above_that_mixture_meV_per_atom": 26}, "notes_on_the_results": {"notes": ["DFT reaches this structure both by itself and after a learned potential has taken the relaxation's first steps. No distortion of lower symmetry was looked for, except any that an order of spins or orbitals brings, so the crystal may be unstable against one.", "The crystal's relaxation moved far from the starting structure.", "Through its 1 Cl and 7 O, Ca shares a face with 1 Hg, edges with 2 Ca and 3 Te, and corners with 4 Te. Through its 2 Cl and 4 O, Hg shares faces with 2 Ca, and corners with 4 Te. Through its 4 O, Te1 shares edges with 2 Ca and 1 Te, and corners with 2 Ca and 1 Te (Te–O–Te 121°). Through its 3 O, Te2 shares an edge with 1 Ca, and corners with 2 Ca, 2 Hg and 1 Te (Te–O–Te 121°).", "The formation energy is relative to fcc Ca, solid Hg, trigonal Te, Cl₂ molecules and O₂ molecules.", "No moments survive from a start with parallel spins.", "The band gap is indirect, from the zone-boundary point k = (0.5, 0.5, 0.5) to a point near k = (0.01, 0.13, 0.27). The least direct gap lies at a point near k = (0.02, 0.13, 0.25). Here k is in the reciprocal axes of the conventional cell."]}, "run_times": {"relaxation_and_ground_state": ["The learned potential PET-MAD, first guess at the structure, which DFT may not use (19 atoms): 22 s on 4 vCPUs (AMD EPYC).", "Our DFT code, r²SCAN single point, 3 runs (19 atoms): from 11 s (30 k-points, spin-polarised) to 25 s (120 k-points) on 16 vCPUs (Intel Xeon), summing to 47 s.", "Our DFT code, r²SCAN single point (19 atoms, 24 k-points): 13 s on 4 vCPUs (Intel Xeon).", "Our DFT code, r²SCAN relaxation, 3 runs (19 atoms): from 10 s (24 k-points, 2 steps) to 19 s (30 k-points, 9 steps) on 16 vCPUs (Intel Xeon), summing to 40 s.", "Our DFT code, r²SCAN single point with band energies, 3 runs (19 atoms, 30 k-points): from 10 s (bands at 46 k-points) to 20 s (bands at 113 k-points) on 16 vCPUs (Intel Xeon), summing to 45 s.", "Our DFT code, r²SCAN+SOC single point with band energies (19 atoms, 24 k-points, bands at 13 k-points): 23 s on 16 vCPUs (Intel Xeon).", "Together these used 44 vCPU-minutes."]}}